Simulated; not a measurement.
{"formula": "Mg3ZnTe4", "space_group": "P-43m", "property": "self-trapping of a carrier as a small polaron", "of": {"carrier": "electron"}, "method": {"name": "r²SCAN+rVV10 supercell at one k-point, searched from several distortions in PBEsol, with the carrier's self-interaction avoided by taking its energy from an orbital of the distorted, neutral cell and its forces from a run with a twentieth of it, and corrected for the cell's size", "program": "VASP 6.6.1, with our DFT code for the permittivities, and pydefect 0.10.1 for the correction", "known_error": "In 34 cases in oxides and halides, of which only three were free holes, it agreed with measurement on whether a carrier traps itself."}, "notes": ["A starting distortion around a single atom was calculated for Zn, and for no other element.", "The values leave out spin–orbit coupling.", "The remaining notes are on the crystal's structure and ground state.", "The gap in r²SCAN+rVV10 is typically 20 to 30% too narrow, by our tests.", "With spin–orbit coupling a gap in r²SCAN+rVV10 is usually too narrow, so it needn't be nearer the real one than the gap without."], "values": {"trapping_energy_eV": 0.0}, "structure": {"cell": {"a": 6.351}, "sites": [["Mg", "3c", 0, 0.5, 0.5], ["Zn", "1a", 0, 0, 0], ["Te", "4e", 0.242, 0.242, 0.242]], "relaxed_in": "r²SCAN+rVV10", "starting_structure": "a calculated one from the Alexandria database"}, "ground_state": {"method": "r²SCAN+rVV10", "program": "our DFT code", "energy_above_hull_meV_per_atom": 15, "magnetic_order": "none"}, "notes_on_the_results": {"notes": ["The supercell has 48 atoms, and its images lie 11.0 Å apart. In that cell, at one k-point, VASP relaxed one starting distortion with PBEsol, in which it never bound the electron, and then that one with r²SCAN+rVV10. In r²SCAN+rVV10, at that k-point, the undistorted cell's lowest empty orbital is 52% on Zn and 43% on Te, counting only what lies within spheres about the atoms, which would miss much of it if it is s-like.", "No self-trapped electron was found. Held on a single Zn (one with 4 Te neighbours), it costs 0.64 eV more than a free electron at the conduction-band bottom, and is on the verge of spreading out. So the trapping energy is given as 0. A large polaron, wider than the cell, isn't ruled out."]}, "run_times": {"this_property": ["Our DFT code, r²SCAN single point, 2 runs (8 atoms): 4 s (32 k-points) and 30 s (256 k-points) on 4 vCPUs (Intel Xeon).", "Our DFT code, r²SCAN single point with band energies, 2 runs (8 atoms, 32 k-points): 7 s (bands at 4 k-points) and 11 s (bands at 19 k-points) on 4 vCPUs (Intel Xeon).", "Our DFT code, r²SCAN DFPT Γ-point phonons, permittivity and Born charges with their ground state (8 atoms, 54 k-points, 96-point k-mesh for the field's response in a reduced basis): 14 min on 4 vCPUs (Intel Xeon).", "pydefect, finite-size charge corrections: 2 s on 4 vCPUs (Intel Xeon)."]}}